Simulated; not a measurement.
{"formula": "CaZn2N2", "space_group": "P-3m1", "property": "relaxed structure and ground state", "method": {"name": "optB88-vdW", "program": "VASP 6.6.1", "in_general": "The crystal is relaxed with density functional theory in VASP, a plane-wave PAW code, using optB88-vdW, a nonlocal van der Waals functional, with spin. DFT starts from a learned potential's guess (PET-MAD or PET-OMat) where that lies near the starting structure, and from the starting structure too where the guess goes far. A few collinear magnetic orders are tried wherever a moment survives, and the relaxation keeps the starting symmetry unless such an order lowers it. All this is at 0 K, for perfectly ordered crystals, without zero-point energy, spin–orbit coupling or a Hubbard U. VASP gives the energies, forces and stresses, and our own optimiser moves the atoms and the cell, with the stress corrected for the finite cutoff."}, "values": {"volume_Å3_per_atom": 12.46, "density_g_per_cm3": 5.3, "formation_energy_eV_per_atom": -0.567, "band_gap_eV": 0.76, "least_direct_gap_eV": 0.76, "magnetic_order": "none"}, "structure": {"cell": {"a": 3.459, "c": 6.012}, "sites": [["Ca", "1a", 0, 0, 0], ["Zn", "2d", "1/3", "2/3", 0.3599], ["N", "2d", "1/3", "2/3", 0.7422]], "relaxed_in": "optB88-vdW", "starting_structure": "a calculated one from the Materials Project", "before_relaxation": {"space_group": "P-3m1", "cell": {"a": 3.446, "c": 5.99}, "sites": [["Ca", "1a", 0, 0, 0], ["Zn", "2d", "1/3", "2/3", 0.362], ["N", "2d", "1/3", "2/3", 0.7384]]}}, "notes_on_the_results": {"notes": ["Relaxed CaZn₂N₂: space group P-3m1, 5 atoms in the primitive cell, 12.46 Å³ per atom, 5.30 g/cm³", "Neighbours: Ca has 6 N at 2.53 Å and 6 Zn at 2.94 Å [CaN₆ octahedron, angles 86 to 94°]. Zn has 4 N (3 at 2.09 and 1 at 2.30 Å), 3 Zn at 2.61 Å and 3 Ca at 2.94 Å [ZnN₄ tetrahedron, uneven bonds]. N has 4 Zn (3 at 2.09 and 1 at 2.30 Å) and 3 Ca at 2.53 Å. The shortest Ca–Ca distance is 3.46 Å.", "Formation energy: −0.567 eV per atom, from fcc Ca (space group Fm-3m), hcp Zn (space group P6_3/mmc) and N₂ molecules.", "Magnetism: no moments survive from a start with parallel spins.", "Band gap (optB88-vdW): 0.76 eV, direct, at Γ."]}, "run_times": {"this_calculation": ["VASP, optB88-vdW single point, 3 runs (5 atoms): from 21 s (81 k-points, spin-polarised, light settings) to 33 s (576 k-points) on 16 vCPUs, summing to 84 s.", "The learned potential PET-OMat, finite-difference Hessian to precondition DFT's relaxation (5 atoms): 7 s on 4 vCPUs (Intel Xeon).", "VASP, optB88-vdW relaxation (5 atoms, 196 k-points, 3 steps): 87 s on 16 vCPUs (AMD EPYC).", "VASP, optB88-vdW single point with band energies (5 atoms, 375 k-points, bands at 241 k-points): 54 s on 16 vCPUs (AMD EPYC).", "Together these used 60 vCPU-minutes."]}}